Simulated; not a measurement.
{"formula": "Li3U2ZrS6", "space_group": "C2/m", "property": "band gap", "method": {"name": "HSE06, without phonons or spin–orbit coupling", "program": "dft", "known_error": "In our tests HSE06 left no gap in two magnets that are measured to have one of about 1 eV or more."}, "notes": ["The calculation keeps the crystal's symmetry, so it could miss a gap that needs orbitals or charges to order, or atoms to pair.", "The remaining notes are on the crystal's structure and ground state.", "A partly filled 5f shell has several states in r²SCAN, and a calculation can end in one that is up to 0.1 eV per atom above the lowest, with another gap and another ranking of the magnetic orders. In our tests, r²SCAN's volumes for metals with moments on uranium ran from 4% too small to 7% too large.", "DFT can miss strong correlation in the 5f bands of uranium, so the real states at the Fermi level may be quite different.", "r²SCAN can give a metal moments that are too large, or that the real one lacks, and can choose the wrong order."], "caution": "The crystal's structure or ground state is in some doubt; see the notes after the results.", "values": {"band_gap_eV": 0.0}, "structure": {"cell": {"a": 6.6, "b": 11.518, "c": 6.646, "beta": 109.28}, "sites": [["Li", "2a", 0, 0, 0], ["Li", "4g", 0, 0.3409, 0], ["U", "4h", 0, 0.1679, 0.5], ["Zr", "2d", 0, 0.5, 0.5], ["S", "4i", 0.2646, 0, 0.7527], ["S", "8j", 0.2432, 0.3417, 0.7565]], "relaxed_in": "r²SCAN", "starting_structure": "a calculated one from the Alexandria database"}, "ground_state": {"method": "r²SCAN", "program": "dft", "energy_above_hull_meV_per_atom": 51, "band_gap_eV": 0.0, "band_gap_with_spin_orbit_eV": 0.0, "magnetic_order": "antiferromagnetic"}, "notes_on_the_results": {"notes": ["The remaining notes are on the crystal's structure and ground state.", "The ground state's moments on uranium are the spins alone, without the orbital moments that spin–orbit coupling brings. The real moments on uranium, and their order, may be quite different, and in many such metals they vanish."]}, "run_times": {"this_property": ["HSE06 single point with band energies, 3 runs (24 atoms, 32 k-points, bands at 6 k-points, spin-polarised): 16 to 64 min each on 32 vCPUs (Intel Xeon), summing to 1.7 h.", "PBEsol+U single point, 3 runs (24 atoms, 9 k-points, spin-polarised): 30 s to 3.0 min each on 4 vCPUs (Intel Xeon), summing to 4.2 min.", "PBEsol+U search for the lowest filling of the orbitals (24 atoms, 9 k-points, spin-polarised, light settings): 70 s on 4 vCPUs (Intel Xeon).", "HSE06 single point with band energies, with its SCF unconverged, 2 runs (24 atoms, 32 k-points, bands at 6 k-points, spin-polarised): 4.3 to 6.6 min each on 32 vCPUs (Intel Xeon).", "Together these used 60 vCPU-hours."]}}